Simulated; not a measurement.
{"formula": "Ba3PtAu", "space_group": "C2/m", "property": "Bader charges", "method": {"name": "r²SCAN, with Bader's analysis of the density", "program": "our DFT code", "known_error": "In our tests on over 100 crystals, our DFT code's and VASP's mean charges of an element differed by 0.01 e in the median, and by about 0.3 e at most, in perchlorates, where our DFT code's match a calculation with all the electrons."}, "notes": ["A Bader charge is not an oxidation state: in a salt it's usually smaller, and in an alloy it also counts how the atoms share the space.", "Our own script averages the atoms' charges, and gives any maximum of the density on a bond between two like atoms of a non-metal or metalloid to those atoms.", "Electrons between the atoms, as in an electride, count as an atom's unless the density has a maximum there.", "The values leave out spin–orbit coupling."], "caution": "The crystal's structure or ground state is in some doubt; see the notes after the results.", "values": {"mean_charges_e": {"Ba": 1.1, "Pt": -1.79, "Au": -1.51}, "mean_basin_volumes_Å3": {"Ba": 31.1, "Pt": 41.3, "Au": 43.2}}, "structure": {"cell": {"a": 16.782, "b": 5.434, "c": 9.456, "beta": 124.38}, "sites": [["Ba", "4i", 0.0848, 0, 0.4273], ["Ba", "4i", 0.2468, 0, 0.2307], ["Ba", "4i", 0.4144, 0, 0.0904], ["Pt", "4i", 0.1546, 0, 0.8188], ["Au", "4i", 0.3396, 0, 0.6712]], "relaxed_in": "r²SCAN", "starting_structure": "a calculated one from the Alexandria database"}, "ground_state": {"method": "r²SCAN", "program": "our DFT code", "energy_above_hull_meV_per_atom": 44, "magnetic_order": "none"}, "notes_on_the_results": {"notes": ["The remaining notes are on the crystal's structure and ground state.", "The crystal's relaxation moved far from the starting structure."]}, "run_times": {"this_property": ["Our DFT code, r²SCAN single point with Bader charges (10 atoms, 288 k-points): 22 s on 16 vCPUs (Intel Xeon)."]}}